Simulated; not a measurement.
{"formula": "Bi4Te3Se3", "space_group": "R3m", "property": "Raman spectrum", "method": {"name": "harmonic modes at Γ, from force constants by displacements in r²SCAN+rVV10, and Born charges and Raman tensors by perturbation theory in r²SCAN, with Placzek's formula for a powder's areas at 532 nm and 300 K, off resonance", "program": "The DFT code, with our own scripts for the modes, their symmetries and their areas", "known_error": "In our tests on 40 insulators, half of 110 measured Raman lines were met within 1.4%, and nine in ten within 7%."}, "notes": ["Strongest means of largest area. Widths aren't calculated, and a narrow line may stand taller.", "Only a few kinds of bond are examined in naming a mode's motion, so it may also stretch others.", "Polar modes are given at their transverse frequencies, with only the Raman area that is scattered within about 15 cm⁻¹ of those. Their longitudinal and oblique waves scatter at other frequencies, and are left out of the lines, the total and the shares.", "The vibrations are calculated without spin–orbit coupling, which can shift them with such heavy atoms.", "The remaining notes are on the crystal's structure and ground state.", "The ground state's two gaps alone don't show whether spin–orbit coupling has inverted the bands.", "Without spin–orbit coupling, the gap in r²SCAN+rVV10 of a compound of Pb, Bi or Po can be far wider than the real one, as it is in PbTe and Bi₂Te₃.", "With spin–orbit coupling a gap in r²SCAN+rVV10 is usually too narrow, unless the bands are inverted, so it needn't be nearer the real one than the gap without."], "caution": "Some of these results are doubtful; see the notes after them.", "structure": {"cell": {"a": 4.264, "c": 60.932}, "sites": [["Bi", "3a", 0, 0, 0], ["Bi", "3a", 0, 0, 0.1012], ["Bi", "3a", 0, 0, 0.4961], ["Bi", "3a", 0, 0, 0.6054], ["Te", "3a", 0, 0, 0.1919], ["Te", "3a", 0, 0, 0.6957], ["Te", "3a", 0, 0, 0.9095], ["Se", "3a", 0, 0, 0.3024], ["Se", "3a", 0, 0, 0.4101], ["Se", "3a", 0, 0, 0.7985]], "relaxed_in": "r²SCAN+rVV10", "starting_structure": "a calculated one from the Materials Project"}, "values": {"lines_allowed_by_symmetry": 18, "strongest_line_cm-1": null, "strongest_line_percent_of_area": null, "strongest_line_efficiency_1e-9_per_cm_per_sr": null, "total_efficiency_1e-9_per_cm_per_sr": null, "lines": [{"frequency_cm-1": 15, "symmetry": "E", "area_percent_of_strongest": null, "kinetic_energy_and_motion": "Bi 66%, Te 22%"}, {"frequency_cm-1": 24, "symmetry": "A1", "area_percent_of_strongest": null, "kinetic_energy_and_motion": "Bi 59%, Te 24%, Se 17%"}, {"frequency_cm-1": 36, "symmetry": "E", "area_percent_of_strongest": null, "kinetic_energy_and_motion": "Bi 73%, Te 24%"}, {"frequency_cm-1": 37, "symmetry": "E", "area_percent_of_strongest": null, "kinetic_energy_and_motion": "Bi 77%, Te 19%"}, {"frequency_cm-1": 58, "symmetry": "A1", "area_percent_of_strongest": null, "kinetic_energy_and_motion": "Bi 55%, Te 41%"}, {"frequency_cm-1": 65, "symmetry": "A1", "area_percent_of_strongest": null, "kinetic_energy_and_motion": "Bi 60%, Te 28%"}, {"frequency_cm-1": 73, "symmetry": "E", "area_percent_of_strongest": null, "kinetic_energy_and_motion": "Se 49%, Bi 38%; stretches Bi–Se"}, {"frequency_cm-1": 86, "symmetry": "E", "area_percent_of_strongest": null, "kinetic_energy_and_motion": "Se 44%, Bi 32%, Te 23%; stretches Bi–Se"}, {"frequency_cm-1": 111, "symmetry": "E", "area_percent_of_strongest": null, "kinetic_energy_and_motion": "Te 69%, Bi 28%; stretches Bi–Te"}, {"frequency_cm-1": 115, "symmetry": "E", "area_percent_of_strongest": null, "kinetic_energy_and_motion": "Te 61%, Bi 21%, Se 18%; stretches Bi–Te"}, {"frequency_cm-1": 120, "symmetry": "E", "area_percent_of_strongest": null, "kinetic_energy_and_motion": "Se 56%, Te 41%"}, {"frequency_cm-1": 134, "symmetry": "E", "area_percent_of_strongest": null, "kinetic_energy_and_motion": "Se 93%; stretches Bi–Se"}, {"frequency_cm-1": 137, "symmetry": "A1", "area_percent_of_strongest": null, "kinetic_energy_and_motion": "Se 79%, Te 18%; stretches Bi–Se"}, {"frequency_cm-1": 143, "symmetry": "A1", "area_percent_of_strongest": null, "kinetic_energy_and_motion": "Se 49%, Te 39%; stretches Bi–Se and Bi–Te"}, {"frequency_cm-1": 149, "symmetry": "A1", "area_percent_of_strongest": null, "kinetic_energy_and_motion": "Te 44%, Bi 38%, Se 18%; stretches Bi–Te"}, {"frequency_cm-1": 158, "symmetry": "A1", "area_percent_of_strongest": null, "kinetic_energy_and_motion": "Te 54%, Bi 46%; stretches Bi–Te"}, {"frequency_cm-1": 163, "symmetry": "A1", "area_percent_of_strongest": null, "kinetic_energy_and_motion": "Se 42%, Bi 36%, Te 22%; stretches Bi–Se"}, {"frequency_cm-1": 166, "symmetry": "A1", "area_percent_of_strongest": null, "kinetic_energy_and_motion": "Se 61%, Bi 35%; stretches Bi–Se"}], "optical_modes_by_where_symmetry_allows_them": {"Raman and infrared": "9A1 + 9E"}, "mean_electronic_permittivity": 19.27}, "ground_state": {"method": "r²SCAN+rVV10", "program": "dft", "energy_above_hull_meV_per_atom": 1, "magnetic_order": "none"}, "notes_on_the_results": {"notes": ["In r²SCAN+rVV10 the least direct gap is only 0.46 eV, under our limit of 0.7 eV, below which a response of third order depends strongly on the gap, and may not be converged. So the lines' areas are unsettled, and nothing that rests on them counts as a value.", "Its lines under 50 cm⁻¹ aren't counted among the strongest, in the shares or in the efficiencies. They lie close to the laser's own line, and their areas go nearly as the inverse square of an unsure frequency. As calculated, and in percent of the strongest line above 50 cm⁻¹, those areas are under 1 at 15, under 1 at 24, 1 at 36 and 21 at 37 cm⁻¹.", "By the unsettled areas, the line of largest area above 50 cm⁻¹, at 115 cm⁻¹ and of symmetry E, has an efficiency of 139123 × 10⁻⁹ per cm and steradian, and 34% of the area of all the transverse lines above 50 cm⁻¹. Together, they have 412851 × 10⁻⁹ per cm and steradian.", "For the three strongest lines above 50 cm⁻¹ by the unsettled areas, the sites with at least 15% of the kinetic energy are: Te1 (51%) in the E line at 115 cm⁻¹; Bi2 (26%), Bi3 (19%) and Te1 (17%) in the A1 line at 65 cm⁻¹; Te2 (32%), Bi1 (26%), Te3 (22%) and Bi4 (20%) in the A1 line at 158 cm⁻¹. An element's sites are numbered in the structure's order.", "With a least direct gap of only 0.46 eV in r²SCAN+rVV10, the Raman strengths are rough, and in our test a gap of 1.2 eV gave ZnO the wrong strongest line. They grow fast as a gap narrows, so any error in the gap shows in them, and a laser of 2.33 eV that is near the real gap, or above it, gives other strengths, by resonance.", "The lowest frequency is too near zero to tell whether the crystal would distort, since for such a vibration a real one under 20 cm⁻¹ can't be told from an imaginary one.", "A separate calculation of its harmonic spectrum, by frozen waves, found no imaginary mode at its own wavevectors."]}, "run_times": {"this_property": ["r²SCAN+rVV10 finite-difference Γ-point phonons with their ground state (10 atoms, 169 k-points): 2.2 min on 16 vCPUs (AMD EPYC).", "r²SCAN DFPT permittivity and Born charges with their ground state (10 atoms, 169 k-points, further k-points of its own for the field's response): 2.0 min on 16 vCPUs (AMD EPYC).", "r²SCAN DFPT Raman tensors and χ⁽²⁾ with their ground state (10 atoms, 49 k-points, 392-point k-mesh for the density and further k-points of its own for the field's response): 2.1 h on 16 vCPUs (AMD EPYC).", "Together these used 35 vCPU-hours."]}}